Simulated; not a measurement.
{"formula": "Tl2PaWO6", "space_group": "Fm-3m", "property": "band gap", "method": {"name": "HSE06, without phonons or spin–orbit coupling", "program": "dft", "known_error": "In our tests HSE06 and r²SCAN disagreed on which magnets are half-metals, as on Co₂MnSi and Co₂FeSi, and we have no test of one spin's gap against measurement."}, "notes": ["HSE06 exaggerates a metal's splitting of the spins, and can make a half-metal of one that really has no such gap, or no moments.", "The calculation keeps the crystal's symmetry, so it could miss a gap that needs orbitals or charges to order, or atoms to pair.", "Spin–orbit coupling, which is left out, can open a gap in a partly filled 4d or 5d shell.", "An atomic sphere holds only a third to three quarters of a 4d or 5d ion's spin.", "The remaining notes are on the crystal's structure and ground state.", "Few compounds of Pa have been made, so a missing competing phase is likelier than usual.", "Without a U, r²SCAN can turn an insulating oxide or halide with moments into a metal.", "The magnetic orders were compared without spin–orbit coupling, which is strong on W, and can change which is lowest.", "r²SCAN can give a metal moments that are too large, or that the real one lacks, and can choose the wrong order."], "caution": "The crystal's structure or ground state is in some doubt; see the notes after the results.", "structure": {"cell": {"a": 8.374}, "sites": [["Tl", "8c", 0.25, 0.25, 0.25], ["Pa", "4a", 0, 0, 0], ["W", "4b", 0.5, 0.5, 0.5], ["O", "24e", 0.2656, 0, 0]], "relaxed_in": "r²SCAN", "starting_structure": "a calculated one from the Alexandria database"}, "values": {"band_gap_eV": 0.0, "gap_of_one_spin_eV": 2.79, "sizes_of_the_largest_moments_within_atomic_spheres_μB": {"W": 0.38, "Pa": 0.16}}, "ground_state": {"method": "r²SCAN", "program": "dft", "energy_above_hull_meV_per_atom": 104, "band_gap_eV": 0.0, "band_gap_with_spin_orbit_eV": 0.0, "magnetic_order": "ferromagnetic"}, "notes_on_the_results": {"notes": ["It is a half-metal in HSE06: the minority spin has a gap of 2.79 eV, with the Fermi level about 2.5 eV above the gap's lower edge.", "In r²SCAN it is a half-metal too.", "The remaining notes are on the crystal's structure and ground state.", "The W ions lie on a symmetry axis and, by a rough count from the net moment, may have their d level partly filled, and no run started from a Jahn–Teller distortion that alternates from ion to ion. So r²SCAN could have missed a gap that needs such a distortion, or an order of the orbitals or charges."]}, "run_times": {"this_property": ["HSE06 single point with band energies, 2 runs (10 atoms, 5×5×5 k-mesh, bands at 6 k-points, spin-polarised): 3.3 to 4.2 min each on 16 vCPUs (Intel Xeon).", "PBEsol+U single point, 3 runs (10 atoms, 16 k-points, spin-polarised): 6 to 8 s each on 4 vCPUs (Intel Xeon), summing to 21 s.", "PBEsol+U search for the lowest filling of the orbitals (10 atoms, 16 k-points, spin-polarised, light settings): 8 s on 4 vCPUs (Intel Xeon).", "Together these used 2.0 vCPU-hours."]}}